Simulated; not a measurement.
{"material": "amorphous Si₈₉Ca₁₁ oxynitride with 59% N", "nominal_atomic_percent": {"Ca": 4.47, "N": 35.01, "O": 24.33, "Si": 36.19}, "how_its_cells_were_made": "The learned potential PET-MAD-S 1.6 cooled 6 melts of about 100 atoms (starting temperature 3700 to 4000 K) at 81 to 88 K/ps, with its pressure corrected to DFT's, to 45% of their starting temperature, and then to 300 K in a few ps. VASP, in r²SCAN+rVV10 without spin, then relaxed each glass's atoms and volume at 0 K. Springs kept the hot anions from pairing. So fast a quench leaves more disorder than a real glass has, and the composition may really crystallise or unmix.", "cell": "Number 1 of 6. One cell's values scatter about the glass's.", "atoms_in_the_cell": {"Ca": 5, "N": 36, "O": 25, "Si": 37}, "structure": {"method": "A learned potential's quench, last relaxed in r²SCAN+rVV10 by our DFT code.", "cubic_cell_side_angstrom": 10.767, "positions_angstrom": {"Ca": [[0.1, 6.96, 1.98], [8.45, 9.33, 6.66], [3.21, 3.79, 1.87], [6.65, 3.73, 0.75], [4.55, 0.5, 6.62]], "N": [[5.86, 0.26, 2.78], [4.02, 5.55, 7.53], [5.87, 1.25, 8.32], [5.93, 6.33, 9.79], [7.02, 5.41, 3.77], [7.71, 7.32, 7.6], [5.87, 1.75, 0.28], [6.41, 4.91, 7.37], [7.47, 10.18, 0.63], [4.55, 4.37, 5.13], [4.61, 7.15, 3.61], [1.97, 7.7, 3.22], [10.48, 3.14, 7.28], [1.62, 4.82, 6.09], [3.87, 5.93, 1.34], [6.15, 7.51, 1.41], [9.2, 1.2, 4.24], [3.3, 9.61, 7.93], [4.27, 10.45, 10.43], [0.9, 6.26, 10.75], [1.85, 3.0, 3.93], [1.97, 3.21, 0.02], [6.88, 0.1, 5.4], [3.54, 7.68, 10.13], [1.62, 0.4, 0.31], [1.73, 7.12, 8.02], [9.04, 5.27, 6.17], [2.2, 4.9, 9.04], [3.4, 1.92, 9.23], [8.87, 8.12, 1.93], [7.03, 8.45, 3.91], [5.26, 3.13, 2.79], [8.03, 8.2, 10.08], [10.47, 0.17, 6.46], [10.16, 4.31, 4.29], [1.23, 10.73, 3.98]], "O": [[4.74, 4.11, 9.78], [8.11, 1.84, 6.81], [7.87, 1.9, 1.87], [2.65, 5.3, 3.53], [5.68, 8.8, 8.83], [0.73, 9.17, 1.64], [3.79, 1.24, 4.36], [10.33, 3.75, 10.18], [9.62, 9.31, 4.48], [0.79, 1.36, 8.73], [1.92, 1.6, 6.19], [8.16, 10.61, 8.6], [10.07, 10.02, 10.21], [2.92, 7.9, 5.77], [3.18, 9.79, 2.17], [3.57, 1.45, 1.77], [9.88, 0.23, 1.8], [8.75, 4.92, 8.68], [5.43, 7.06, 5.97], [10.4, 2.56, 2.23], [8.41, 2.38, 9.22], [0.72, 4.65, 1.84], [9.32, 6.86, 4.07], [7.06, 2.91, 4.76], [4.77, 9.5, 4.91]], "Si": [[5.95, 3.93, 4.08], [10.54, 4.36, 6.03], [8.73, 5.4, 4.49], [4.97, 1.19, 9.74], [2.32, 5.54, 7.48], [0.48, 1.5, 7.13], [5.17, 5.47, 6.31], [9.28, 1.48, 2.57], [1.83, 1.64, 9.94], [6.73, 0.76, 1.31], [6.23, 7.06, 3.12], [3.22, 6.67, 2.77], [8.46, 9.86, 10.02], [8.0, 5.69, 7.45], [4.84, 6.88, 0.35], [6.86, 7.65, 9.0], [2.73, 4.34, 4.81], [5.3, 5.22, 8.68], [7.78, 1.51, 5.26], [1.8, 9.31, 2.9], [2.13, 1.37, 4.55], [2.56, 8.34, 7.26], [7.52, 1.37, 8.25], [7.56, 8.43, 0.96], [4.71, 1.53, 2.96], [3.2, 0.06, 0.94], [0.81, 4.57, 0.08], [0.4, 3.65, 3.11], [4.41, 7.93, 5.07], [9.53, 3.51, 8.77], [4.15, 9.13, 9.33], [0.17, 10.38, 0.75], [6.21, 9.99, 4.16], [10.38, 10.76, 4.81], [2.12, 6.67, 9.72], [8.72, 8.3, 3.54], [3.17, 3.6, 9.58]]}}, "density": {"method": "The volume that VASP's r²SCAN+rVV10 gave after the learned potential's quench.", "known_error": "It was 4% from the measured density (root mean square) in 45 oxide glasses and dense films.", "g_per_cm3": 2.85}, "thermal_conductivity": {"method": "Calculated by the harmonic theory of Allen and Feldman, in r²SCAN+rVV10 without spin, by our plane-wave PAW DFT code. That relaxed the cell's atoms again at its volume, to 0.003 eV/Å, and found its force constants by perturbation theory, at 500 eV and Γ. They were interpolated to 4×4×4 wavevectors, with the long-ranged forces of the Born charges. A mode's diffusivity sums its couplings to the others by the heat flux, and we gave that sum's delta function a Gaussian's standard deviation of 1.6 meV, which is four spacings of the lower half of the modes. The modes have Bose–Einstein statistics, and the structure is frozen at every temperature. Anharmonicity, the long free paths of sound waves, any electrons' heat and a film's interfaces are left out.", "known_error": "It usually reads low, and it failed its check on films. For about 55 bulk oxide glasses at room temperature, it gave a median 0.8 of the measured value, and 0.65 to 1.1 for eight in ten. About a quarter of those were measured as diffusivities, which we multiplied by our own heat capacities. For 19 oxide and nitride films the median was 0.8 too, but that range was 0.5 to 1.6, and it predicted the changes between one laboratory's films no better than assuming none. In–Zn and In–Ga–Zn oxides read 0.45 to 0.75, and no oxide of Hf or Zr could be checked. Other temperatures are nearly unchecked, and the cold values can be much lower still, as Si₃N₄'s was at 100 K.", "at_300_k_w_per_m_k": 1.08, "along_x_y_and_z_at_300_k_w_per_m_k": [1.09, 1.01, 1.13], "by_temperature_w_per_m_k": {"100 K": 0.44, "150 K": 0.676, "200 K": 0.85, "250 K": 0.979, "300 K": 1.08, "400 K": 1.21, "500 K": 1.29, "600 K": 1.34}}, "dielectric_response": {"method": "Perturbation theory in r²SCAN+rVV10 by our DFT code, on a shifted 2×2×2 mesh, with the ions' part from the harmonic modes at Γ. One soft mode can dominate that part in a cell.", "known_error": "These weren't themselves checked against measurements. In 356 oxide cells both constants were a median 2% above those of a method in VASP, whose static constant erred by about 25% against measured oxides. That one was 1.6 to 1.8 times too high for five of nine films with much La or Zr, and only 0.4 to 0.6 of the four highest measured constants, those of Nb₂O₅, SrTa₂O₆, LaLuO₃ and a bismuth borate.", "electronic_dielectric_constant": 3.41, "static_dielectric_constant": 7.8, "mean_born_charges_e": {"Ca": 2.4, "N": -2.25, "O": -1.94, "Si": 3.17}}, "run_times": ["r²SCAN+rVV10 relaxation, perturbation theory with a field and Allen–Feldman sums in our DFT code (103 atoms): 366 s on 16 vCPUs (AMD EPYC)."]}